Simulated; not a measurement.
{"step": "Al(CH3CH(CH2)CH3)2(acac)* → Al(CH3CH(CH2)CH3)2* + acac*", "abbreviations": {"CH3CH(CH2)CH3": "isobutyl, C4H9", "acac": "acetylacetonate, C5H7O2"}, "face": "Al₃Sc(111)", "about": "Part of a network of reactions for the thermal atomic layer deposition of Al3Sc on itself. The slab was cut from the crystal at rev-vdW-DF2's lattice (a = 4.094 Å), and is 7.3 Å thick, with its lowest 50% of atoms held and Al and Sc outermost. In rev-vdW-DF2 it had the lowest surface energy of 9 endings of 5 low-index faces that aren't polar, each in its smallest cell, at chemical potentials midway between those of the film's equilibria with its two neighbouring solids. In rev-vdW-DF2's tests of this slab with Cl, CO and an adatom, a finer k-mesh than the energies' moved an energy of adsorption by up to 0.03 eV (2.3%), a wider cell (where the site was the same) by 0.04 eV (2.8%), and more held layers by 0.11 eV (7.6%), where the percentages are of those energies' mean size.", "method": "Plane-wave PAW DFT in our DFT code. rev-vdW-DF2 made the structures and vibrations, from starts that learned potentials proposed, and r²SCAN+rVV10, optB88-vdW and RPBE are single points on those structures. optB88-vdW is close kin to rev-vdW-DF2, so their agreement shows little, and RPBE has no dispersion, so it binds large fragments too weakly. A star marks what is adsorbed. Each fragment is alone in its cell on a clean face, where a film that grows is crowded and rough. Energies are electronic, with no zero-point energy unless they say so. The slab is Al84Sc28, with its lowest 56 atoms held, in a cell of 2.03 nm² by 27.5 Å, with a dipole correction. Its k-mesh is 2×2 shifted for structures and 2×2 shifted for energies, which are extrapolated from a Gaussian smearing of 0.2 eV. Each energy had a search for lower electronic states. rev-vdW-DF2's also tested for a magnet, and the other methods have spin only where it found one. Wavenumbers are with the slab held still, so by the reduced mass the stretch of a bond to one of its atoms is too low, by up to about half where that atom is much the lighter. Reactants and products are each at their lowest found, and apart, from runs that aren't among those timed here. Free molecules and solids were relaxed in rev-vdW-DF2 too, in cells and meshes of their own, and each method has one cutoff for them and the slab. Atoms count as bonded within 1.22 times the sum of their covalent radii plus 0.1 Å, and hollows of different stacking aren't told apart.", "search": "The learned potential PET-MAD began 32 scans, and refined the lowest, which it also tried at 24 other places. Another learned potential climbed from 32 copies of the lowest tops. DFT tried 1 of the lowest paths, and a lower one may exist. Moves between sites and conformers are taken to be faster than the step. One calculator jumped between all these structures, which is the likely cause of any warning on its trajectory's energy.", "known_errors": ["Against 15 barriers of small molecules on Ru, Rh, Ir and NiAl, derived from measurements (three are those of functionals that match molecular beams, one of them RPBE), the mean absolute error was 0.41 eV (46% of the mean size) in rev-vdW-DF2, 0.50 (55%) in r²SCAN+rVV10, 0.35 (39%) in optB88-vdW and 0.16 (18%) in RPBE. On average rev-vdW-DF2 put the 7 from the gas 0.56 eV (77%) too low, the 5 splittings on the surface 0.29 eV (31%) too low and the 3 recombinations 0.28 eV (22%) too high. In rev-vdW-DF2, 29 differences between them of over 0.2 eV (0.87 on average) were 58% off, and 86% had the right sign. So rev-vdW-DF2 missed our pass mark (0.2 eV and 25%, with differences under 50% off and 85% right in sign). RPBE met it. Trends between faces are barely tested. No measured case had a halogen, a precursor or a large ligand, or was on Mo or a silicide.", "In all 26 whole reactions that were checked against tabulated enthalpies (of metal halides, carbonyls and RuO₄), all four methods put the way from the gaseous precursor to the film too far uphill, by a mean 1.6 to 1.9 eV a molecule (47% to 57% of the mean size). Their spread doesn't show this error, and how it's shared among the steps is unknown.", "A random 162 steps were searched again on PET-MAD alone, about three times as hard and from another seed. In rev-vdW-DF2 its top was over 0.1 eV lower (about 14% of a typical barrier) in 24, and that much higher in 11. Only 10 of the lower ones were converged saddles that lead to the products, and those were at most 0.5 eV lower.", "As a test of the program alone, VASP made r²SCAN+rVV10 single points on the same structures for 1099 steps of smaller fragments without spin. Its barriers differed from our DFT code's by a mean 0.004 eV (0.6% of their mean size), and by at most 0.03."], "outcome": "The top is a saddle that was converged on DFT's forces, with a negative curvature along its mode. DFT relaxations from its two sides gave the structures before and after it. Those could stop at 0.05 eV/Å, so either may be a shelf and no true minimum. It's the highest point of a path of several stages, not all of which DFT followed. The reactants are still whole on both sides of this saddle, so it only changes how they're bound. A further search went on from there towards the products, and its top lies 0.33 eV lower in rev-vdW-DF2.", "top_above_the_reactants_eV": {"rev-vdW-DF2": 0.42, "r²SCAN+rVV10": 0.47, "optB88-vdW": 0.36, "RPBE": 0.38, "range": "0.11 eV, 27% of their mean size (0.11 eV without RPBE)"}, "top_above_the_free_molecule_eV": {"rev-vdW-DF2": -1.19, "r²SCAN+rVV10": -1.23, "optB88-vdW": -1.36, "RPBE": 1.32, "range": "2.68 eV, 210% of their mean size (0.17 eV without RPBE)", "signs": "differ, but only by RPBE's"}, "reaction_energy_eV": {"rev-vdW-DF2": -0.26, "r²SCAN+rVV10": -0.18, "optB88-vdW": -0.24, "RPBE": -0.72, "range": "0.54 eV, 154% of their mean size (0.08 eV without RPBE)", "signs": "agree"}, "rates": {"about": "By transition-state theory, at kT/h over the highest in free energy of the top and the two sides, with no tunnelling, diffusion or count of equivalent paths. Where two fragments meet, a constant is per site, and is to be multiplied by both coverages. The adsorbate's atoms vibrate harmonically on a rigid slab, with imaginary modes and those under 50 cm⁻¹ raised to that, which understates the entropy of what is loosely bound.", "°C": [200, 300, 400], "forward": {"rev-vdW-DF2_zero_point_change_to_the_top_eV": -0.03, "rev-vdW-DF2_prefactor_over_the_top_at_300_°C_per_s": "2.0e+13", "log10_rate_constant_per_s": {"rev-vdW-DF2": [9.1, 9.9, 10.4], "r²SCAN+rVV10": [8.6, 9.5, 10.1], "optB88-vdW": [9.7, 10.4, 10.9], "RPBE": [9.5, 10.2, 10.7], "range": [1.1, 0.9, 0.8], "range_without_RPBE": [1.1, 0.9, 0.8]}}, "backward": {"rev-vdW-DF2_zero_point_change_to_the_top_eV": -0.02, "rev-vdW-DF2_prefactor_over_the_top_at_300_°C_per_s": "5.1e+11", "log10_rate_constant_per_s": {"rev-vdW-DF2": [4.6, 5.8, 6.7], "r²SCAN+rVV10": [5.1, 6.2, 7.0], "optB88-vdW": [5.5, 6.6, 7.3], "RPBE": [0.2, 2.2, 3.6], "range": [5.3, 4.4, 3.7], "range_without_RPBE": [0.9, 0.8, 0.6]}}, "from_the_gas": {"about": "Of an ideal gas that is trapped at every collision, and then either leaves or takes this step, on 15 sites a nm².", "collisions_per_site_and_s_at_10_Pa": [5200.0, 4700.0, 4400.0], "log10_chance_per_collision": {"rev-vdW-DF2": [0.0, 0.0, 0.0], "r²SCAN+rVV10": [0.0, 0.0, 0.0], "optB88-vdW": [0.0, 0.0, 0.0], "RPBE": [-21.1, -18.6, -16.9], "range": [21.1, 18.6, 16.9], "range_without_RPBE": [0.0, 0.0, 0.0]}}}, "in_rev-vdW-DF2": {"apart": {"Al(CH3CH(CH2)CH3)2(acac)*": "C to 1 Sc (×2); H to 1 Sc (×3); C to 1 Al and 1 Sc; O to 1 Al (×2); C to 1 Al", "Al(CH3CH(CH2)CH3)2*": "Al to 2 Al and 1 Sc; C to 1 Sc; H to 1 Sc", "acac*": "O to 1 Al and 1 Sc (×2)"}, "along_the_path": {"before": {"eV_against_the_top_on_the_structures_mesh": -0.03, "parting_Al1–O41_Å": 1.88, "bonded": "Al to 1 Al; O to 1 Al and 1 Sc (×2); C to 1 Al and 1 Sc; H to 1 Sc"}, "top": {"eV_against_the_top_on_the_structures_mesh": 0.0, "parting_Al1–O41_Å": 1.88, "bonded": "Al to 1 Al; O to 1 Al and 1 Sc (×2); C to 1 Al and 1 Sc; H to 1 Sc"}, "after": {"eV_against_the_top_on_the_structures_mesh": -0.48, "parting_Al1–O41_Å": 1.93, "bonded": "Al to 2 Al and 1 Sc; H to 1 Sc (×2); O to 2 Al and 1 Sc; C to 1 Al and 1 Sc; C to 1 Sc; O to 1 Al"}}, "at_the_top": {"bonds_to_the_slab_Å": {"Al1–Al(s)": [3.0], "O33–Al(s)": [1.98], "O33–Sc(s)": [2.16], "C36–Al(s)": [2.16], "C36–Sc(s)": [2.75], "H40–Sc(s)": [2.27], "O41–Al(s)": [1.96], "O41–Sc(s)": [2.39]}, "own_bonds_Å": {"Al1–C2": 2.0, "C2–C5": 1.55, "C5–C7": 1.53, "C5–C11": 1.53, "Al1–C15": 1.98, "C15–C18": 1.54, "C18–C20": 1.53, "C18–C24": 1.53, "C28–C32": 1.49, "C32–O33": 1.34, "Al1–C34": 2.5, "C32–C34": 1.37, "C34–C36": 1.5, "C36–C37": 1.53, "Al1–O41": 1.88, "C36–O41": 1.57}, "bader_charge_e": -1.93, "bader_charges_e": {"Al1": 2.24, "C2": -0.71, "C5": 0.09, "C7": 0.02, "C11": 0.02, "C15": -0.68, "C18": 0.08, "C20": 0.01, "C24": 0.03, "C28": 0.02, "C32": 0.58, "O33": -1.4, "C34": -0.21, "C36": -0.23, "C37": -0.01, "O41": -1.44}, "work_function_eV": {"clean": 4.43, "with_it": 3.73}, "d_band_centre_of_the_bonded_atoms_when_clean_eV": 1.96, "largest_move_of_a_slab_atom_Å": 0.23, "wavenumbers_cm-1": "61i 20 37 42 48 57 76 77 90 103 106 120 129 137 161 184 201 206 223 230 238 241 242 249 267 272 285 320 339 349 370 381 406 417 442 465 489 535 556 582 592 635 637 646 672 776 801 807 894 900 906 920 933 936 937 940 981 998 1005 1011 1012 1021 1047 1050 1124 1137 1142 1142 1160 1177 1183 1189 1297 1301 1304 1305 1308 1342 1346 1355 1361 1364 1365 1374 1394 1399 1410 1415 1423 1429 1435 1438 1445 1448 1449 1451 1461 1556 2735 2775 2821 2886 2893 2898 2919 2919 2920 2925 2931 2932 2936 2955 2971 2977 2982 2983 2985 2986 2992 2993 2994 3000 3048", "structure_Å": "Al1 0.00 0.00 2.79; C2 -1.67 1.10 2.83; H3 -2.57 0.51 2.55; H4 -1.56 1.92 2.08; C5 -1.92 1.81 4.17; H6 -1.01 2.39 4.43; C7 -3.08 2.81 4.05; H8 -3.26 3.34 5.00; H9 -4.01 2.29 3.78; H10 -2.88 3.56 3.27; C11 -2.19 0.81 5.29; H12 -2.32 1.32 6.26; H13 -3.12 0.24 5.09; H14 -1.37 0.08 5.40; C15 1.38 0.21 4.19; H16 1.01 0.85 5.01; H17 1.53 -0.79 4.65; C18 2.75 0.75 3.71; H19 2.98 0.31 2.71; C20 2.70 2.27 3.53; H21 3.64 2.65 3.12; H22 1.88 2.58 2.86; H23 2.53 2.76 4.51; C24 3.89 0.35 4.64; H25 3.72 0.76 5.65; H26 3.97 -0.74 4.73; H27 4.86 0.74 4.28; C28 -3.25 -2.42 3.59; H29 -2.85 -2.30 4.60; H30 -3.82 -3.36 3.53; H31 -3.96 -1.61 3.36; C32 -2.16 -2.45 2.57; O33 -2.58 -2.58 1.30; C34 -0.82 -2.36 2.85; H35 -0.56 -2.43 3.92; C36 0.28 -2.53 1.85; C37 1.47 -3.14 2.58; H38 1.24 -4.19 2.82; H39 1.71 -2.60 3.51; H40 2.43 -3.20 2.00; O41 0.74 -1.09 1.45; Al(s) 0.09 -0.26 -0.20; Sc(s) -3.18 -4.11 -0.11; Al(s) -2.68 -1.20 -0.12; Sc(s) 2.26 -2.19 -0.03; Al(s) -0.33 -3.42 -0.03"}}, "notes": ["Whatever has over nine atoms other than H is in a wider cell than the rest. Each energy is taken against its own cell's clean slab.", "In RPBE the reactant lies above the free molecule at this structure, so that method's rates here mean little.", "No barrier was sought between the gas and its adsorbed state."], "run_times": ["a search for a fragment's poses with the learned potential PET-MAD (153 atoms): 2,008 s on 16 vCPUs (Intel Xeon).", "a search for a step's saddles with the learned potential PET-MAD, 2 runs (153 atoms): 2,027 to 4,417 s each on 16 vCPUs (AMD EPYC, Intel Xeon).", "rev-vdW-DF2 search for a saddle and its ends in our DFT code, with the learned potential PET-MAD choosing the steps, 2 runs (153 atoms): 914 to 1,526 s each on 16 vCPUs (AMD EPYC, Intel Xeon).", "rev-vdW-DF2 relaxation of a slab in our DFT code (112 atoms): 53 s on 16 vCPUs (AMD EPYC).", "rev-vdW-DF2 single point on a slab in our DFT code, with a search for lower electronic states, 3 runs (112 to 153 atoms): 47 to 405 s each on 16 vCPUs (AMD EPYC).", "r²SCAN+rVV10 single point on a slab in our DFT code, with a search for lower electronic states, 2 runs (112 to 153 atoms): 137 to 153 s each on 16 vCPUs (AMD EPYC).", "optB88-vdW single point on a slab in our DFT code, with a search for lower electronic states, 2 runs (112 to 153 atoms): 37 to 77 s each on 16 vCPUs (AMD EPYC, Intel Xeon).", "RPBE single point on a slab in our DFT code, with a search for lower electronic states, 2 runs (112 to 153 atoms): 34 to 37 s each on 16 vCPUs (AMD EPYC).", "searches for saddles and their ends with a learned potential, and not DFT (153 atoms): 41 s on one shared H100.", "rev-vdW-DF2 force constants of an adsorbate by finite differences in our DFT code, 7 runs (153 atoms): 719 to 2,950 s each on 16 vCPUs (AMD EPYC, Intel Xeon)."]}